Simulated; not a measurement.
{"formula": "Cs6WAs4", "space_group": "P6_3mc", "property": "orbital make-up of the electronic states", "method": {"name": "r²SCAN+rVV10, with Löwdin's projections of the states", "program": "our DFT code", "known_error": "In our tests on 61 crystals, our DFT code and VASP agreed within 0.05 eV on a centre and 1 point on a share nine times in ten, but another choice of orbitals often changes a share by 10 to 60% of itself, and typically moves a centre by 0.1 eV, or by 0.3 for an early metal's d and 0.7 for a metal's p."}, "notes": ["Our DFT code projects the states on free atoms' orbitals, made orthogonal by Löwdin's method, and our own script averages over energy, so counts and shares are approximate.", "A shell's centre is the mean energy of the middle 80% of its filled states, over all its element's atoms, and its marks are the means around their 10% and 90% points. Its count includes its share of the bonds, so a formally empty shell has one too.", "Energies are from the valence-band top, and states are counted down to −17 eV. A shell may have gaps between its marks, so its centre is a mean and needn't be a level. Weight in a distant band can pull a mark far out, and the centre too.", "The shares of the highest filled and the lowest empty state are means over any states that are degenerate with them. Those within 0.3 eV can differ, since a flatter band nearby can outweigh that state.", "The empty d shell of Cs isn't projected on, so the other atoms' shares take in part of that weight.", "These states are calculated without spin–orbit coupling, which would split Cs 5p and W 5d."], "caution": "Some of these results are doubtful; see the notes after them.", "structure": {"cell": {"a": 10.889, "c": 8.842}, "sites": [["Cs", "6c", 0.1454, 0.8546, 0], ["Cs", "6c", 0.4634, 0.5366, 0.309], ["W", "2b", "1/3", "2/3", 0.7079], ["As", "2b", "1/3", "2/3", 0.9787], ["As", "6c", 0.2119, 0.7881, 0.6226]], "relaxed_in": "r²SCAN+rVV10", "starting_structure": "a calculated one from the Alexandria database"}, "values": {"filled_shells": {"Cs 5p": {"electrons_per_atom": 5.9, "centre_eV": -9.81, "lower_mark_eV": -10.5, "upper_mark_eV": -9.2}, "W 5d": {"electrons_per_atom": 4.8, "centre_eV": -2.31, "lower_mark_eV": null, "upper_mark_eV": -2.2}, "As 4s": {"electrons_per_atom": 1.7, "centre_eV": -9.74, "lower_mark_eV": -10.9, "upper_mark_eV": -8.3}, "As 4p": {"electrons_per_atom": 4.3, "centre_eV": -1.54, "lower_mark_eV": -2.8, "upper_mark_eV": -0.4}}, "shares_within_0.3_eV_of_the_valence_band_top_percent": {"As 4p": 92, "the rest": 8}, "shares_within_0.3_eV_of_the_conduction_band_bottom_percent": {"W 5d": 15, "As 4s": 6, "As 4p": 4, "the rest": 75}, "shares_of_the_highest_filled_state_percent": {"As 4p": 95, "the rest": 5}, "shares_of_the_lowest_empty_state_percent": {"W 5d": 17, "As 4s": 8, "As 4p": 1, "the rest": 75}}, "ground_state": {"method": "r²SCAN+rVV10", "program": "our DFT code", "energy_above_hull_meV_per_atom": 0, "magnetic_order": "none"}, "notes_on_the_results": {"notes": ["Part of W 5d lies far down, among the s bands, which pull its lower mark down to −5.5 eV, so that isn't given as a value.", "The highest energy at which Cs 5p holds most of the states is −8.81 eV, and the next band begins 5.60 eV above that.", "The rest of the states lies in shells that aren't named, such as most elements' outer s, or in no orbital, as between the atoms. At the conduction-band bottom it is so large that the named shells are a poor description. Most metals' empty p shells aren't projected on, so their neighbours' counts and shares take in part of that weight.", "The remaining notes are on the crystal's structure and ground state.", "At its size, the gap in r²SCAN+rVV10 is typically 20 to 40% too narrow, by our tests, and can be under half the real one."]}, "run_times": {"this_property": ["Our DFT code, r²SCAN+rVV10 single point with density of states (22 atoms, 36 k-points, 252-point k-mesh for the density of states): 4.1 min on 16 vCPUs (Intel Xeon)."]}}